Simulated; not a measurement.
{"formula": "SrRh2Ge2", "space_group": "I4/mmm", "property": "dilute substitutional solute", "of": {"solute": "As"}, "method": {"name": "r²SCAN supercell, relaxed in a fixed cell and corrected for its strain", "program": "dft", "known_error": "In pure non-magnetic metals, plain r²SCAN missed 22 measured heats of solution by 0.13 eV on average and up to 0.5, 32 changes of volume by 0.6 Å³ and up to 3.8, with transition metals' the worst, and 18 bindings with a vacancy by 0.07 eV and up to 0.2, and all three heats at saturation were 0.3 to 0.7 eV too high; no compound was checked."}, "notes": ["One atom of As took the place of one of Ge or Sr or Rh in a supercell of 50 atoms that repeats every 9.4 Å, and the atoms were relaxed in the fixed cell. Each of three unlike sites was calculated."], "caution": "Some of these results are doubtful; see the notes after them.", "values": {"replaces": "Ge", "heat_of_solution_from_its_element_eV": -1.8, "chemical_potential_of_the_replaced_atom_for_that_heat_from_its_element_eV": -1.63, "heat_of_solution_at_saturation_eV": -0.08, "change_of_volume_Å3_per_solute_atom": 0.5}, "structure": {"cell": {"a": 4.19, "c": 10.864}, "sites": [["Sr", "2a", 0, 0, 0], ["Rh", "4d", 0, 0.5, 0.25], ["Ge", "4e", 0, 0, 0.3664]], "relaxed_in": "r²SCAN", "starting_structure": "a calculated one from the Materials Project"}, "ground_state": {"method": "r²SCAN", "program": "dft", "energy_above_hull_meV_per_atom": 0, "magnetic_order": "none"}, "notes_on_the_results": {"notes": ["Its heat of solution on Ge is −1.80 eV, counted from black As (space group Cmce, not its usual form), so dissolving it gives off heat. That is for the growth of the host that favours the solute most, with a chemical potential, counted from the element at 0 K, of −1.63 eV for Ge, in equilibrium with solid SrRh₂Ge (structure by analogy). The heat would be 1.19 eV on Sr and 1.21 eV on Rh, in the growth that favours each. So those differences needn't be site preferences. The As prefers the site of Ge to that of Rh by 3.95 eV where the host is grown poorest in Ge, the site of Ge to that of Sr by 1.36 eV where it is poorest in Sr, and the site of Ge to that of Rh by 1.65 eV where it is poorest in Rh. At saturation the heat on Ge is −0.08 eV, with chemical potentials, counted from the elements at 0 K, of −0.62 eV for As and −0.52 eV for Ge, in equilibrium with solid SrRh₂GeAs from OQMD. That heat depends on how stable solid SrRh₂GeAs really is, for which only a predicted structure was used. With little or no cost even then, it may dissolve far beyond the dilute limit, or form a compound that isn't listed.", "With the As on Ge, relaxing moves the nearest atoms: 4 Rh by 0.01 Å inwards; 1 Ge by 0.07 Å outwards. The As ends 0.02 Å off the site, and as nearest neighbours has 4 Rh at 2.45 Å and 1 Ge at 2.95 Å. By the cell's stress and the host's bulk modulus, each atom of As would swell the crystal by 0.5 Å³, or 3% of a mean atom's volume. This state has no moments, and no run started with one on the solute.", "On Sr the As would change the volume by −3.5 Å³, ends 1.02 Å off the site, and has 4 Rh at 2.63 Å and 5 Ge at 3.04 Å. On Rh it would change the volume by +9.2 Å³, and has 4 Ge at 2.44 to 2.68 Å and 2 Rh at 2.59 Å.", "No site between the atoms was calculated. Each cell was relaxed again after the As had been pushed 0.3 Å off its place, so that no symmetry could hold it. That lowered the cell's energy by 0.92 eV for the lone As on Sr, and the results above are for that form. A lower form may still have been missed. Zero-point motion and the entropy of vibrations are left out."]}, "run_times": {"this_property": ["Choice of a supercell: 2 s on 16 vCPUs (Intel Xeon).", "r²SCAN single point, 11 runs: from 27 s (5 atoms, 1,680 k-points) to 5.4 min (50 atoms, 168 k-points) on 16 vCPUs (AMD EPYC), summing to 24 min.", "r²SCAN relaxation in a fixed cell, 10 runs (50 atoms, 18 k-points): from 34 s (4 steps) to 88 s (9 steps) on 16 vCPUs (AMD EPYC), summing to 8.5 min.", "Together these used 8.6 vCPU-hours.", "Its runs, timed or not, include those on the perfect crystal, but not any shared ones behind its elements' energies and its competing phases."]}}